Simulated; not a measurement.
{"formula": "NaLiPu2Br8", "space_group": "P2/m", "property": "Bader charges", "method": {"name": "r²SCAN+U (U = 1 eV on Pu), with Bader's analysis of the density", "program": "our DFT code", "known_error": "In our tests on over 100 crystals, our DFT code's and VASP's mean charges of an element differed by 0.01 e in the median, and by about 0.3 e at most, in perchlorates, where our DFT code's match a calculation with all the electrons."}, "notes": ["Sites are numbered by element in the order of the structure's list, and are given only where an element's atoms differ by 0.05 e or more.", "A Bader charge is not an oxidation state: in a salt it's usually smaller, and in an alloy it also counts how the atoms share the space.", "Our own script averages the atoms' charges, and gives any maximum of the density on a bond between two like atoms of a non-metal or metalloid to those atoms.", "The values leave out spin–orbit coupling.", "The remaining notes are on the crystal's structure and ground state.", "With spin–orbit coupling a gap in r²SCAN+U is usually too narrow, so it needn't be nearer the real one than the gap without.", "r²SCAN+U can choose the wrong magnetic order, or give one to a crystal that really has none."], "caution": "The crystal's structure or ground state is in some doubt; see the notes after the results.", "values": {"mean_charges_e": {"Na": 0.88, "Li": 0.92, "Pu": 1.96, "Br": -0.72}, "charges_of_unlike_sites_e": {"Br1": -0.69, "Br2": -0.68, "Br3": -0.74}, "mean_basin_volumes_Å3": {"Na": 10.0, "Li": 4.3, "Pu": 21.7, "Br": 41.8}}, "structure": {"cell": {"a": 6.595, "b": 8.74, "c": 6.886, "beta": 93.39}, "sites": [["Na", "1a", 0, 0, 0], ["Li", "1b", 0, 0.5, 0], ["Pu", "2l", 0.5, 0.2538, 0.5], ["Br", "2m", 0.2735, 0, 0.6596], ["Br", "2n", 0.2679, 0.5, 0.6658], ["Br", "4o", 0.2258, 0.2641, 0.1668]], "relaxed_in": "r²SCAN+U (U = 1 eV on Pu)", "starting_structure": "a calculated one from the Alexandria database"}, "ground_state": {"method": "r²SCAN+U", "program": "our DFT code", "energy_above_hull_meV_per_atom": 29, "magnetic_order": "antiferromagnetic", "kind_of_order_is_decided_in_this_method": false}, "notes_on_the_results": {"notes": ["The remaining notes are on the crystal's structure and ground state.", "The ground state's moments on plutonium are the spins alone, without the orbital moments that spin–orbit coupling brings. The real moments on plutonium, and their order, may be quite different, or they may vanish.", "The magnetic order is undecided, since the lowest states are too close to rank with confidence.", "An order of the f orbitals shifts atoms by up to 0.02 Å, which is averaged out in the structure that is given."]}, "run_times": {"this_property": ["Our DFT code, r²SCAN+U single point with Bader charges (24 atoms, 48 k-points, spin-polarised): 2.6 min on 16 vCPUs (Intel Xeon)."]}}